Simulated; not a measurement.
{"formula": "Bi2ZnB2O7", "space_group": "Pba2", "property": "the electronic and static permittivities, Born charges and optical vibrations at Γ", "method": {"name": "the dielectric response, starting from the crystal as relaxed in HSE06", "program": "our DFT code", "run_in": "HSE06", "by_quantity": ["birefringence: HSE06, of the electrons alone, at long wavelengths; in size", "refractive index: HSE06, of the electrons alone, at long wavelengths"], "in_general": "Perturbation theory gives the electronic permittivity and, except in most magnets, the Born charges. Where it can't take the ground state's functional, another stands in. Harmonic vibrations give the ions' part. Against measurements, r²SCAN's electronic permittivity was typically 5% off (HSE06's 2%), at worst 31% high or 66% low, and the top frequency 3%. Across 120 crystals, r²SCAN's static permittivity was typically 4% off below 20, and 21% above. Our DFT code gives the electrons' response and force constants. A repeat uses VASP. Our own scripts take slopes where runs give only forces or Berry phases, impose symmetry and sum rules, find the modes, and apply Gonze and Lee's formulas.", "caveats": ["Our DFT code calculated the response to a field and the vibrations at Γ by perturbation theory in HSE06, for the relaxed crystal. The force constants come from a coarser k-mesh than usual, and are corrected by the change that r²SCAN shows between the two. The field's k-mesh was a little too coarse. So the response is corrected by two thirds of the change that r²SCAN shows from that mesh to a converged one, since HSE06's electronic permittivity changed by about that share in our tests."]}, "values": {"electronic_permittivity": 4.02, "static_permittivity": 20.8, "refractive_index": 2.004, "birefringence": 0.068, "lowest_optical_vibration_at_Γ_in_cm⁻¹": 49, "highest_vibration_at_Γ_without_the_longitudinal_shift_in_cm⁻¹": 1397, "highest_vibration_at_Γ_with_the_longitudinal_shift_in_cm⁻¹": 1437}, "structure": {"cell": {"a": 10.852, "b": 11.057, "c": 4.898}, "sites": [["Bi", "4c", 0.0176, 0.1893, 0.0019], ["Bi", "4c", 0.1809, 0.5358, 0], ["Zn", "4c", 0.242, 0.2615, 0.5104], ["B", "4c", 0.0147, 0.6266, 0.456], ["B", "4c", 0.1156, 0.9813, 0.4953], ["O", "2a", 0, 0, 0.6182], ["O", "2b", 0, 0.5, 0.368], ["O", "4c", 0.0218, 0.6424, 0.7511], ["O", "4c", 0.0864, 0.2996, 0.3309], ["O", "4c", 0.1298, 0.6718, 0.314], ["O", "4c", 0.1357, 0.0261, 0.2426], ["O", "4c", 0.1972, 0.9169, 0.6431], ["O", "4c", 0.2002, 0.1762, 0.8441]], "relaxed_in": "HSE06", "starting_structure": "a measured one from the Crystallography Open Database"}, "notes_on_the_results": {"notes": ["Our DFT code calculated the response to a field and the vibrations at Γ by perturbation theory in HSE06, for the relaxed crystal. The force constants come from a coarser k-mesh than usual, and are corrected by the change that r²SCAN shows between the two. The field's k-mesh was a little too coarse. So the response is corrected by two thirds of the change that r²SCAN shows from that mesh to a converged one, since HSE06's electronic permittivity changed by about that share in our tests. Uncorrected, its mean is 3.95.", "Electronic permittivity ε∞, with the ions held: 4.15 along a, 3.88 along b and 4.02 along c, with a mean of 4.02. Well below the gap and above the vibrations, the mean gives a refractive index of 2.004, and the birefringence is 0.068.", "Born charges in e, as means over directions, with their range over an element's sites: Bi +4.05 to +4.31, Zn +2.26, B +2.34 to +2.68, O −2.40 to −2.09.", "Static permittivity, with the ions free and the cell held: 33.9 along a, 15.4 along b and 13.2 along c, with a mean of 20.8. Of the 16.8 that the ions add to the mean, 4.92 comes from the vibration at 49 cm⁻¹ (kinetic energy 86% Bi) and 1.57 from that at 99 cm⁻¹ (40% Bi, 38% O and 17% Zn). The polar vibrations' mean frequency, weighted by what each adds and taken over inverse squares, is 78 cm⁻¹.", "Optical vibrations at Γ, without the longitudinal shift, run from 49 to 1397 cm⁻¹, and number 141. The lowest one's kinetic energy is 86% Bi, and the highest one's 74% B and 26% O. With the field that a long polar wave brings, the highest frequency in any direction is 1437 cm⁻¹."]}, "run_times": {"this_calculation": ["Our DFT code, HSE06 DFPT Γ-point phonons with their ground state (48 atoms, 8 k-points): 2.0 h on 32 vCPUs (AMD EPYC).", "Our DFT code, r²SCAN DFPT Γ-point phonons with their ground state, 2 runs (48 atoms): 54 min (8 k-points) and 59 min (16 k-points) on 16 vCPUs (Intel Xeon).", "Our DFT code, HSE06 single point (48 atoms, 4 k-points): 3.4 min on 16 vCPUs (AMD EPYC).", "Our DFT code, HSE06 DFPT permittivity and Born charges with their ground state (48 atoms, 4 k-points): 13 min on 16 vCPUs (AMD EPYC).", "Our DFT code, r²SCAN DFPT permittivity and Born charges with their ground state, 2 runs (48 atoms): 76 s (4 k-points) and 5.2 min (16 k-points, 128-point k-mesh for the field's response in a reduced basis) on 16 vCPUs (AMD EPYC).", "Together these used 99 vCPU-hours."]}}